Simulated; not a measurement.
{"formula": "Pd6Cu2Zn", "space_group": "C2/m", "property": "Bader charges", "method": {"name": "r²SCAN, with Bader's analysis of the density", "program": "our DFT code", "known_error": "In our tests on over 100 crystals, our DFT code's and VASP's mean charges of an element differed by 0.01 e in the median, and by about 0.3 e at most, in perchlorates, where our DFT code's match a calculation with all the electrons."}, "notes": ["Sites are numbered by element in the order of the structure's list, and are given only where an element's atoms differ by 0.05 e or more.", "A Bader charge is not an oxidation state: in a salt it's usually smaller, and in an alloy it also counts how the atoms share the space.", "Our own script averages the atoms' charges, and gives any maximum of the density on a bond between two like atoms of a non-metal or metalloid to those atoms.", "Electrons between the atoms, as in an electride, count as an atom's unless the density has a maximum there."], "values": {"mean_charges_e": {"Pd": -0.17, "Cu": 0.25, "Zn": 0.54}, "charges_of_unlike_sites_e": {"Pd1": -0.17, "Pd2": -0.09, "Pd3": -0.26}, "mean_basin_volumes_Å3": {"Pd": 15.4, "Cu": 11.3, "Zn": 11.0}}, "structure": {"cell": {"a": 8.28, "b": 3.922, "c": 7.997, "beta": 103.62}, "sites": [["Pd", "4i", 0.0023, 0, 0.323], ["Pd", "4i", 0.3335, 0, 0.4443], ["Pd", "4i", 0.3381, 0, 0.1036], ["Cu", "4i", 0.3268, 0, 0.774], ["Zn", "2a", 0, 0, 0]], "relaxed_in": "r²SCAN", "starting_structure": "a calculated one from the Alexandria database"}, "ground_state": {"method": "r²SCAN", "program": "our DFT code", "energy_above_hull_meV_per_atom": 25, "magnetic_order": "none"}, "notes_on_the_results": {"notes": ["The remaining notes are on the crystal's structure and ground state.", "Another structure of this formula, one from Alexandria in space group Fmmm, lies 16 meV per atom below the crystal."]}, "run_times": {"this_property": ["Our DFT code, r²SCAN single point with Bader charges (9 atoms, 768 k-points): 34 s on 16 vCPUs (Intel Xeon)."]}}